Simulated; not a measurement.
{"formula": "K3LaSb2O6", "space_group": "P-3m1", "property": "relaxed structure and formation energy", "method": {"name": "r²SCAN", "program": "dft", "known_error": "On oxides and halides in our tests, it missed measured formation enthalpies by 0.07 eV per atom and volumes by 1% on average. Its competing phases and elements may have used any of our builds. Put on one zero, their energies agreed within 0.13 meV per atom in nine of ten, but about one magnetic run in fifty ended in another state."}, "notes": ["A learned potential took the relaxation's first steps, and DFT finished it. No distortion of lower symmetry was looked for, except any that an order of spins or orbitals brings, so the crystal may be unstable against one.", "The values with spin–orbit coupling rest on a further run, with no atom moved. All the others leave it out.", "The hull is built from a list of measured and predicted phases of these elements, in the same method. Most of those were relaxed by a learned potential and then loosely by DFT, which in a few left the potential's cell as it was.", "A label such as K1 counts that element's sites, in the structure's order.", "The formation energy is relative to bcc K, double hcp La, rhombohedral Sb and O₂ molecules.", "Our list of phases has no other structure of this formula, so none was compared.", "The gap in r²SCAN is typically 20 to 30% too narrow, by our tests."], "structure": {"cell": {"a": 6.216, "c": 7.171}, "sites": [["K", "1a", 0, 0, 0], ["K", "2d", "1/3", "2/3", 0.3594], ["La", "1b", 0, 0, 0.5], ["Sb", "2d", "1/3", "2/3", 0.8343], ["O", "6i", 0.1773, 0.8227, 0.7005]], "relaxed_in": "r²SCAN", "before_relaxation": {"source": "a guess, made by putting other elements into another crystal's structure, and relaxing or resizing it with learned potentials", "space_group": "P-3m1", "cell": {"a": 6.198, "c": 7.229}, "sites": [["K", "1a", 0, 0, 0], ["K", "2d", "1/3", "2/3", 0.3553], ["La", "1b", 0, 0, 0.5], ["Sb", "2d", "1/3", "2/3", 0.8319], ["O", "6i", 0.1765, 0.8235, 0.6983]]}}, "values": {"formation_energy_eV_per_atom": -2.145, "energy_above_hull_meV_per_atom": 0, "cohesive_energy_eV_per_atom": 4.53, "band_gap_eV": 3.42, "gap_is_direct": false, "least_direct_gap_eV": 3.78, "density_g_per_cm3": 4.12, "volume_Å3_per_atom": 20.0, "magnetic_order": "none", "formation_energy_with_spin_orbit_eV_per_atom": -2.14, "band_gap_with_spin_orbit_eV": 3.42, "least_direct_gap_with_spin_orbit_eV": 3.73, "dimensions_of_bonding": 3, "is_polar": false, "nearest_neighbours_Å": {"Sb–O": 1.93, "La–O": 2.39, "K–O": 2.87}, "neighbours": {"K1": "6 O at 2.87 Å", "K2": "9 O (3 at 2.97 and 6 at 3.14 Å)", "La": "6 O at 2.39 Å [LaO₆ octahedron]", "Sb": "3 O at 1.93 Å [SbO₃ trigonal pyramid]", "O": "1 Sb at 1.93 Å, 1 La at 2.39 Å and 4 K (1 at 2.87, 1 at 2.97 and 2 at 3.14 Å)"}, "shortest_distances_of_other_pairs_Å": {"K–Sb": 3.41, "K–La": 3.59}, "lowest_mixture_of_other_formulas": [{"formula": "K4Sb2O5", "space_group": "Pnma", "share_of_atoms": 0.672, "formation_energy_eV_per_atom": -1.679, "structure_is_from": "the Materials Project"}, {"formula": "La3SbO7", "space_group": "Cmcm", "share_of_atoms": 0.306, "formation_energy_eV_per_atom": -3.158, "structure_is_from": "the Materials Project"}, {"formula": "KSb2", "space_group": "C2/m", "share_of_atoms": 0.017, "formation_energy_eV_per_atom": -0.403, "structure_is_from": "the Materials Project"}, {"formula": "Sb", "share_of_atoms": 0.006}], "energy_above_that_mixture_meV_per_atom": -44}, "notes_on_the_results": {"notes": ["Through its 6 O, La shares corners with 6 Sb. Through its 3 O, Sb shares corners with 3 La. That count leaves out K.", "The relaxed crystal is itself among the listed phases, one built by analogy with a form of Rb₃LaSb₂O₆.", "No moments survive from a start with parallel spins.", "The band gap is indirect, from Γ to K. The least direct gap lies at a point near k = (0.36, 0.28, 0). Here k is in the reciprocal axes of the conventional cell."]}, "run_times": {"relaxation_and_ground_state": ["The learned potential PET-MAD, first guess at the structure, which DFT may not use (12 atoms): 14 s on 4 vCPUs (AMD EPYC).", "r²SCAN single point, 3 runs (12 atoms): from 6 s (36 k-points) to 8 s (4×4×4 k-mesh, spin-polarised) on 4 vCPUs, summing to 21 s.", "r²SCAN relaxation (12 atoms, 4×4×4 k-mesh, 5 steps): 9 s on 4 vCPUs (AMD EPYC).", "r²SCAN single point with band energies, 2 runs (12 atoms, 4×4×4 k-mesh): 7 s (bands at 15 k-points) and 9 s (bands at 39 k-points) on 4 vCPUs.", "r²SCAN+SOC single point with band energies (12 atoms, 36 k-points, bands at 12 k-points): 7 s on 16 vCPUs (AMD EPYC).", "Together these used 5.9 vCPU-minutes."]}}